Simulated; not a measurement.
{"formula": "Gd2Pd2In", "space_group": "P4/mbm", "property": "electric field gradients and quadrupole couplings", "method": {"name": "r²SCAN", "program": "our DFT code", "known_error": "In our tests on 74 crystals, none a known magnet or with a U, 83 quadrupole couplings lay typically 10% from the measured ones, but small ones can be far off, and in four salts with nearly degenerate d orbitals Fe's Mössbauer splittings were mostly 1.6 to 3 times too large."}, "notes": ["The gradients are for atoms at rest. Vzz is the tensor's principal value of largest size. A coupling is the size of eQVzz/h, for the isotope's tabulated quadrupole moment Q (Stone, IAEA, INDC(NDS)-0833, 2021).", "Spin–orbit coupling is left out, which can move the gradients at and beside Gd and In. In our tests it moved some heavy elements' by next to nothing, and Bi's in Bi₂Se₃ by over half.", "The gradient at Pd is what is left of large parts that cancel. In our repeats of gradients over 0.3 × 10²¹ V/m² that passed our other checks, our DFT code's and VASP's sizes differed by over a quarter at 3 of 36 sites of Pd and 12 of 55 of Pt.", "The gradient at Gd is less sure than the known error says: in our tests on three metals, Gd's was 0.4 to 1.6 times the measured one.", "The gradients are those of the magnetic state, whose order, uneven filling of the orbitals or slight distortion can give a site a gradient or an asymmetry that the structure's symmetry forbids. Where it makes a site's atoms differ, the largest is given. An NQR line leaves out the hyperfine field of that order, which would split it.", "The remaining notes are on the crystal's structure and ground state.", "r²SCAN can choose the wrong magnetic order in a metal."], "caution": "Some of these results are doubtful; see the notes after them.", "structure": {"cell": {"a": 7.72, "c": 3.767}, "sites": [["Gd", "4g", 0.1751, 0.6751, 0], ["Pd", "4h", 0.3722, 0.8722, 0.5], ["In", "2b", 0, 0, 0.5]], "relaxed_in": "r²SCAN", "starting_structure": "a calculated one from the Materials Project"}, "values": {"sites": {"Gd": {"Vzz_1e21_V_per_m2": 6.13, "asymmetry": 0.03, "isotope": "155Gd", "quadrupole_coupling_size_MHz": 188, "highest_NQR_line_MHz": 94.2}, "Pd": {"Vzz_1e21_V_per_m2": 12.0, "asymmetry": 0.41, "isotope": "105Pd", "quadrupole_coupling_size_MHz": 191, "highest_NQR_line_MHz": 55.5}, "In": {"Vzz_1e21_V_per_m2": 7.95, "asymmetry": 0.0, "Vzz_axis": "along c", "isotope": "115In", "quadrupole_coupling_size_MHz": 148, "highest_NQR_line_MHz": 24.7}}}, "ground_state": {"method": "r²SCAN", "program": "our DFT code", "energy_above_hull_meV_per_atom": 0, "magnetic_order": "antiferromagnetic"}, "notes_on_the_results": {"notes": ["By Löwdin's projections, In's p orbital along the axis of Vzz holds 0.71 electrons, and the two across it 0.84 each on average. These counts move charge from anions to cations, so they compare only between sites with like neighbours, and to about 0.03 electron. In our tests an imbalance of under 0.2 electron followed the gradient poorly.", "At Gd and Pd, a coarser mesh of k-points may change the gradient by up to a quarter, or by 0.04 × 10²¹ V/m² where it is small.", "The remaining notes are on the crystal's structure and ground state.", "Learned potentials relaxed some other structures of this formula and put them higher, and DFT didn't calculate them, so one may still be lower."]}, "run_times": {"this_property": ["Our DFT code, r²SCAN single point with electric field gradients, 2 runs (20 atoms, spin-polarised): 63 s (200 k-points) and 89 s (432 k-points) on 16 vCPUs (AMD EPYC).", "Our DFT code, r²SCAN single point (20 atoms, 200 k-points, spin-polarised): 62 s on 16 vCPUs (AMD EPYC).", "Together these used 57 vCPU-minutes."]}}